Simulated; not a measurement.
{"material": "amorphous In₇₉Ga₁₄W₇ oxide", "family": "amorphous oxide semiconductors", "design": {"base": "In", "second": "W", "second_percent": 7, "third": "Ga", "third_percent": 14, "fourth": null, "fourth_percent": 0}, "nominal_atomic_percent": {"Ga": 5.37, "In": 30.33, "O": 61.61, "W": 2.69}, "method": "One cell of this glass, which learned potentials quenched from the melt and DFT then relaxed. One cell's values scatter about the glass's. Springs kept the hot anions from pairing. So fast a quench leaves more disorder than a real glass has, and the composition may really crystallise or unmix. VASP then calculated the cells in r²SCAN+rVV10 at one k-point, without spin. A cell counts as relaxed if no force is over 0.15 eV/Å. A learned potential proposes how the ions follow a strain or a field, and directions in which it slides are pinned. That can leave one cell's modulus a fifth too high. The moduli are Voigt's averages, an upper bound. Neighbours are counted within 1.32 times the cation's usual distance to its three nearest anions, and their means are over the cations. The mean bond length averages each kind of bond's median. The formation energy is from the elements' crystals and molecules, whose runs had their own cutoff and k-meshes, with no correction. The electrons' responses are plain r²SCAN's. ε∞ is from our DFT code, by perturbation theory on a 3×3×3 mesh, with the cells as VASP had relaxed them. The ions' part of κ is VASP's, with Born charges from a finite field at one k-point. The spectrum is VASP's, of independent electrons on a 3×3×3 mesh, with the empty bands raised by HSE06's shift. Tauc's line is fitted where α is 30,000 to 200,000 per cm, and no gap is given where it ends well below the cells' lowest transitions. The index is at 633 nm, from our DFT code's ε∞, with that spectrum's dispersion.", "check_against_measurements": {"summary": "Against measurements on dense films and bulk glasses of oxides and oxynitrides, this method's mean error, and its root-mean-square error in a change, were: density 1% low and 5% (45 cases); Young's modulus 18% low and 21% (29 cases); index 1% high and 3% (34 cases); dielectric constant κ 3% low and 37% (76 cases); Tauc gap 13% low and 23% (31 cases, and 1 with no value). Over amorphous materials of all sorts, they were 1% high and 2% for 50 bond lengths, and 1% high and 13% for 53 coordination numbers. No formation energy or thermal conductivity was compared. Those cases had ε∞ from VASP's finite field at one k-point, so the index and κ with our DFT code's ε∞ haven't been compared with measurements.", "properties": {"density": {"bar": "met", "least_change_taken_as_resolved": "12%"}, "Young's modulus": {"bar": "missed, with an error in a change of 21% (23% among films), against a bar of 11% and 64% for predicting no change", "least_change_taken_as_resolved": "26%"}, "refractive index": {"bar": "missed, with an error in a change of 4.1% among films, against a bar of 3.5% and 19% for predicting no change", "least_change_taken_as_resolved": "7%"}, "dielectric constant κ": {"bar": "missed, with an error in a change of 37% (45% among films), against a bar of 15% and 90% for predicting no change", "least_change_taken_as_resolved": "57%"}, "mean bond length": {"bar": "missed, with an error in a change of 2.7% among films, against a bar of 2% and 22% for predicting no change", "least_change_taken_as_resolved": "4%"}, "mean coordination number": {"bar": "missed, with an error in a change of 13% (15% among films), against a bar of 10% and 69% for predicting no change", "least_change_taken_as_resolved": "17%"}}}, "atoms_in_the_cell": {"Ga": 5, "In": 31, "O": 63, "W": 3}, "density_g_per_cm3": 6.82, "youngs_modulus_gpa": 102.067, "mean_coordination": 5.692, "mean_bond_length_angstrom": 2.12, "formation_energy_ev_per_atom": -1.858, "static_dielectric_constant": 17.94, "refractive_index": 2.158, "tauc_gap_ev": 2.841, "bulk_modulus_gpa": 97.943, "shear_modulus_gpa": 38.478, "electronic_dielectric_constant": 4.413, "hse06_gap_between_levels_at_gamma_ev": 2.668, "failures": [], "structure_from_the_learned_potential": {"cubic_cell_side_angstrom": 11.044, "positions_angstrom": {"Ga": [[8.063, 6.354, 6.21], [7.987, 5.988, 3.227], [3.374, 10.519, 1.711], [3.035, 7.402, 1.173], [0.104, 11.004, 9.325]], "In": [[8.828, 4.804, 10.954], [5.35, 6.298, 4.809], [10.497, 8.831, 6.751], [8.762, 2.489, 8.632], [6.107, 0.952, 7.58], [0.807, 3.581, 6.367], [7.828, 3.066, 5.56], [10.291, 3.319, 3.008], [2.872, 1.972, 9.093], [8.504, 10.597, 11.017], [2.782, 5.291, 9.682], [0.224, 2.536, 0.021], [6.078, 8.991, 2.102], [5.816, 5.934, 0.974], [7.526, 9.449, 5.842], [2.485, 4.966, 3.822], [2.151, 6.39, 6.762], [5.258, 9.669, 10.142], [2.24, 0.489, 6.428], [9.995, 0.912, 6.096], [2.568, 8.721, 4.23], [4.343, 8.666, 7.268], [8.759, 0.192, 3.108], [0.442, 9.432, 1.371], [10.314, 5.87, 8.364], [1.596, 1.379, 3.339], [5.168, 0.178, 4.441], [6.339, 1.798, 0.161], [1.923, 8.439, 9.534], [7.717, 7.697, 9.234], [4.297, 3.054, 5.623]], "O": [[10.323, 4.028, 1.086], [2.5, 9.172, 0.684], [1.128, 4.982, 8.022], [5.944, 8.533, 8.566], [1.442, 2.017, 7.57], [3.453, 9.805, 8.959], [6.063, 1.951, 5.308], [0.109, 9.419, 10.281], [1.744, 10.24, 2.869], [7.829, 1.011, 1.308], [5.111, 10.609, 0.943], [4.553, 4.554, 4.089], [9.348, 6.646, 10.052], [0.418, 8.489, 4.879], [5.678, 10.311, 6.322], [3.003, 1.32, 1.713], [0.989, 5.993, 4.894], [7.643, 5.204, 1.579], [5.559, 5.525, 7.021], [2.203, 3.448, 10.547], [4.274, 9.682, 3.256], [8.991, 2.036, 4.132], [4.311, 2.009, 10.594], [0.224, 7.499, 2.431], [2.931, 6.956, 2.941], [8.877, 7.579, 3.876], [1.953, 6.758, 10.879], [0.685, 0.746, 5.081], [9.263, 10.255, 5.106], [1.35, 0.97, 10.186], [3.295, 6.974, 8.438], [2.868, 9.669, 6.09], [6.287, 6.962, 2.932], [11.022, 1.572, 1.996], [8.033, 5.643, 7.912], [9.65, 0.94, 9.906], [10.087, 3.836, 9.473], [2.381, 3.719, 2.149], [6.914, 10.239, 3.64], [6.841, 3.229, 7.556], [2.773, 4.386, 6.038], [9.867, 6.673, 6.179], [0.958, 3.345, 4.252], [4.522, 4.137, 8.95], [9.548, 9.939, 1.703], [3.696, 7.337, 5.597], [7.314, 3.417, 10.061], [6.735, 7.553, 5.771], [9.77, 3.091, 6.631], [4.825, 7.766, 0.715], [7.255, 8.934, 0.014], [9.809, 5.308, 3.551], [3.398, 1.344, 4.658], [4.119, 4.886, 0.491], [0.697, 7.641, 7.925], [4.124, 1.618, 7.401], [0.101, 10.686, 7.524], [6.407, 5.95, 9.904], [8.174, 1.06, 7.154], [5.289, 2.919, 1.768], [7.461, 5.084, 4.882], [6.551, 0.39, 9.585], [8.601, 8.799, 7.611]], "W": [[3.666, 3.069, 1.041], [6.142, 4.736, 8.486], [10.64, 7.025, 4.023]]}}, "structure_relaxed_by_dft": {"cubic_cell_side_angstrom": 11.0, "positions_angstrom": {"Ga": [[8.052, 6.586, 6.203], [7.939, 6.051, 3.222], [3.325, 10.484, 1.729], [3.008, 7.341, 1.144], [0.172, 10.959, 9.304]], "In": [[8.825, 4.809, 10.891], [5.321, 6.201, 4.766], [10.491, 8.724, 6.887], [8.763, 2.416, 8.611], [6.176, 0.851, 7.5], [0.818, 3.389, 6.362], [7.807, 3.223, 5.507], [10.212, 3.401, 2.983], [2.931, 1.877, 9.131], [8.417, 10.578, 10.901], [2.785, 5.232, 9.659], [0.242, 2.444, 0.086], [6.029, 8.986, 2.032], [5.797, 5.931, 0.934], [7.509, 9.346, 5.422], [2.462, 4.941, 3.786], [2.236, 6.275, 6.776], [5.201, 9.688, 10.086], [2.363, 0.486, 6.46], [9.907, 0.862, 6.08], [2.545, 8.676, 4.213], [4.443, 8.606, 7.115], [8.819, 0.354, 2.971], [0.408, 9.419, 1.344], [10.37, 5.747, 8.309], [1.569, 1.42, 3.393], [5.177, 0.276, 4.337], [6.325, 1.868, 0.169], [1.99, 8.407, 9.471], [7.594, 7.608, 9.167], [4.382, 3.133, 5.699]], "O": [[10.329, 4.016, 1.044], [2.463, 9.136, 0.694], [1.24, 4.856, 8.044], [5.955, 8.628, 8.503], [1.464, 1.923, 7.695], [3.439, 9.842, 8.863], [6.115, 1.976, 5.302], [0.12, 9.327, 10.185], [1.674, 10.218, 2.908], [7.864, 1.111, 1.226], [5.063, 10.605, 0.937], [4.51, 4.501, 4.0], [9.284, 6.607, 9.88], [0.285, 8.561, 4.963], [5.709, 10.266, 6.155], [2.961, 1.328, 1.767], [1.059, 6.118, 4.848], [7.647, 5.247, 1.549], [5.391, 4.99, 6.79], [2.208, 3.381, 10.561], [4.243, 9.66, 3.252], [8.883, 2.19, 4.061], [4.313, 1.99, 10.632], [0.122, 7.564, 2.514], [2.881, 6.932, 2.912], [8.744, 7.585, 4.246], [1.91, 6.717, 10.803], [0.749, 1.047, 5.25], [9.201, 10.379, 4.867], [1.419, 0.872, 10.281], [3.398, 6.945, 8.414], [2.836, 9.586, 6.076], [6.272, 7.0, 2.901], [10.88, 1.518, 2.093], [7.693, 5.688, 7.815], [9.71, 0.982, 9.938], [10.032, 3.848, 9.394], [2.264, 3.663, 2.151], [6.894, 10.283, 3.474], [6.932, 3.083, 7.572], [2.699, 4.31, 5.957], [9.91, 6.336, 6.255], [0.872, 3.458, 4.228], [4.508, 4.087, 9.0], [9.464, 9.903, 1.612], [3.653, 7.253, 5.539], [7.26, 3.476, 9.999], [6.451, 7.566, 5.827], [9.705, 3.019, 6.633], [4.783, 7.753, 0.662], [7.206, 8.881, 10.989], [9.744, 5.407, 3.497], [3.415, 1.403, 4.677], [4.036, 4.916, 0.61], [0.776, 7.517, 7.921], [4.183, 1.583, 7.412], [0.075, 10.604, 7.507], [6.285, 5.917, 9.836], [8.257, 0.78, 7.342], [5.271, 2.915, 1.797], [7.415, 5.191, 4.863], [6.561, 0.415, 9.587], [8.491, 8.418, 7.232]], "W": [[3.625, 3.072, 1.089], [6.144, 4.613, 8.428], [10.603, 7.029, 4.128]]}}, "run_times": ["r²SCAN response to a field in our DFT code, 4 runs (97 to 102 atoms): 30 to 36 s each on one H100."]}